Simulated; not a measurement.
{"formula": "Rb2AgAs3Se6", "space_group": "P2_1/c", "property": "point defect", "of": {"defect": "Ag vacancy"}, "method": {"name": "HSE06 supercell at one k-point, with the atoms held where r²SCAN+rVV10 left them after a search in PBEsol, and corrected for its size", "program": "VASP 6.6.1, with our DFT code for the band gap and the permittivities, and pydefect 0.10.1 for the correction", "known_error": "This sort of defect wasn't checked systematically, but donors' levels deeper than 0.1 eV were 0.3 eV from measured ones on average, and anion vacancies' 0.5 eV; it binds localised holes less deeply than our study in r²SCAN, by up to 2 eV in the widest gaps."}, "notes": ["Charges from +1 to −1 were calculated, in a supercell of 96 atoms whose images lie 14.9 Å apart. There, at one mean-value k-point, away from Γ, VASP relaxed seven defect structures with PBEsol, and then, with r²SCAN+rVV10, the best at each charge that the defect held. A relaxation stops, often at its first step in the second functional, once it is predicted to gain under 4 meV more in the first or 8 meV in the second, and that gain is counted. One that runs out of steps may have up to 50 meV left. The size correction (after Kumagai and Oba) uses a static permittivity of 8.1 to 10.9 by axis.", "The remaining notes are on the crystal's structure and ground state.", "r²SCAN+rVV10 puts Cu's and Ag's filled d levels too high, so such a compound's gap is typically 0.6 to 1.1 eV too narrow, and can close."], "values": {"host_band_gap_eV": 2.14, "stable_charges": [0, -1], "further_charges_may_be_stable": true, "transition_levels": [{"charges": "0/-1", "above_valence_band_eV": 0.51, "below_conduction_band_eV": 1.63}]}, "structure": {"cell": {"a": 12.712, "b": 7.702, "c": 18.233, "beta": 128.44}, "sites": [["Rb", "4e", 0.0799, 0.1105, 0.2328], ["Rb", "4e", 0.2763, 0.6299, 0.6104], ["Ag", "4e", 0.0285, 0.0057, 0.425], ["As", "4e", 0.2811, 0.0905, 0.6541], ["As", "4e", 0.3399, 0.5442, 0.3684], ["As", "4e", 0.3898, 0.1613, 0.5065], ["Se", "4e", 0.0858, 0.2358, 0.0505], ["Se", "4e", 0.1578, 0.6783, 0.231], ["Se", "4e", 0.2241, 0.1051, 0.9182], ["Se", "4e", 0.2531, 0.5832, 0.9567], ["Se", "4e", 0.3855, 0.2113, 0.8086], ["Se", "4e", 0.4567, 0.2354, 0.6606]], "relaxed_in": "r²SCAN+rVV10", "starting_structure": "a measured one from the Crystallography Open Database"}, "ground_state": {"method": "r²SCAN+rVV10", "program": "our DFT code", "energy_above_hull_meV_per_atom": 0, "magnetic_order": "none"}, "notes_on_the_results": {"notes": ["VASP then ran HSE06 on three of the defect's structures and on the perfect cell, with the atoms held. Those are the states that were stable in r²SCAN or might become so, and the hybrid hasn't tested any other charge. The valence-band top is the perfect cell's highest level, moved by r²SCAN's step from its k-point to the true top, and the gap of 2.1 eV is HSE06's by our DFT code.", "As the Fermi level rises through the gap, the defect's charge goes from 0 to −1. (0/−1) lies 0.51 eV above the valence-band top and 1.63 eV below the conduction-band bottom. No positive state was found to be stable in the gap (but no starting structure put a second hole into the first one's distortion).", "Counting from the valence-band top, the study from r²SCAN+rVV10's energies, in the same gap, has (0/−1) at 0.58 eV. That study's energy at a charge of 0 isn't plain r²SCAN's, whose self-interaction tends to spread a carrier. The trapped hole's energy is taken from its orbital, as calculated in the same structure without that carrier.", "At a charge of −1, its 4 nearest Se (at first 2.63 to 2.77 Å away) move by up to 0.1 Å outwards and 0.3 Å inwards. At a charge of 0, with one unpaired electron and 80% of the atoms' spin on two Se, its 4 nearest Se (at first 2.63 to 2.77 Å away) move by up to 0.1 Å outwards and 0.8 Å inwards.", "With self-interaction taken out, the study in r²SCAN traps a hole 0.58 eV from the valence-band top, at a charge of 0. Methods can differ by half an eV or more on such a carrier, even on one structure."]}, "run_times": {"this_property": ["Our DFT code, r²SCAN single point, 2 runs (48 atoms): 16 s (12 k-points) and 36 s (32 k-points) on 16 vCPUs (Intel Xeon).", "Our DFT code, r²SCAN single point with band energies, 4 runs (48 atoms): from 36 s (18 k-points, bands at 4 k-points) to 1.9 min (12 k-points, bands at 43 k-points) on 16 vCPUs, summing to 4.4 min.", "Our DFT code, HSE06 single point with band energies (48 atoms, 4 k-points, bands at 3 k-points): 3.0 h on 32 vCPUs (Intel Xeon).", "Our DFT code, r²SCAN DFPT Γ-point phonons, permittivity and Born charges with their ground state (48 atoms, 12 k-points, further k-points of its own for the field's response): 9.8 min on 16 vCPUs (Intel Xeon).", "pydefect, finite-size charge corrections, 16 runs: 1 to 4 s each on 4 vCPUs, summing to 37 s.", "Its runs, timed or not, include those on the perfect crystal, and the semilocal search for the defect's structures."]}}